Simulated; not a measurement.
{"formula": "LiAg2PS4", "space_group": "I-42m", "property": "point defect", "of": {"defect": "Li on Ag's site"}, "method": {"name": "r²SCAN supercell at one k-point, searched from several starting structures in PBEsol, corrected for its size, and set against HSE06's band edges", "program": "VASP 6.6.1, with our DFT code for the band edges and the permittivity, and pydefect 0.10.1 for the correction"}, "notes": ["Charges from +2 to −2 were calculated, in a supercell of 48 atoms whose images lie 10.4 Å apart. There, at one mean-value k-point, away from Γ, VASP relaxed 15 defect structures with PBEsol, and then, with r²SCAN, the best at each charge that the defect held. A relaxation stops, often at its first step in the second functional, once it is predicted to gain under 4 meV more in the first or 8 meV in the second, and that gain is counted. One that runs out of steps may have up to 50 meV left. The size correction (after Kumagai and Oba) uses a static permittivity of 8.2 to 8.6 by axis.", "An electron that might trap itself beside it wasn't sought. Only the nearest neighbours are listed, so longer bonds may be left out. HSE06 often makes so wide a gap too narrow, by a few tenths of an eV or, in the widest, by over 2 eV, so levels may lie further from one edge or both than is given, and one just inside the true gap may be missed. The edges' error also passes into the formation energies of charged states, and of those with a shallow or localised carrier.", "The remaining notes are on the crystal's structure and ground state.", "r²SCAN puts Cu's and Ag's filled d levels too high, so such a compound's gap is typically 0.6 to 1.1 eV too narrow, and can close."], "values": {"host_band_gap_eV": 2.76, "stable_charges": [0], "transition_levels": [], "formation_energy_with_fermi_level_at_valence_band_top_eV": {"0": 0.01}, "formation_energy_with_fermi_level_in_mid_gap_eV": 0.01, "growth_for_these_energies": {"favours_the_defect": "most", "chemical_potentials_from_elements_at_0_K_eV": {"Li": -2.2, "Ag": 0.0}, "in_equilibrium_with": ["the phases into which the crystal would decompose, in its place", "solid Ag₃PS₄ from the Materials Project", "solid Li₂AgPS₄ (structure by analogy)"]}}, "structure": {"cell": {"a": 5.605, "c": 10.832}, "sites": [["Li", "2a", 0, 0, 0], ["Ag", "4d", 0, 0.5, 0.25], ["P", "2b", 0, 0, 0.5], ["S", "8i", 0.2147, 0.2147, 0.393]], "relaxed_in": "r²SCAN", "starting_structure": "a calculated one from the Open Quantum Materials Database"}, "ground_state": {"method": "r²SCAN", "program": "our DFT code", "energy_above_hull_meV_per_atom": 22, "magnetic_order": "none"}, "notes_on_the_results": {"notes": ["Aligned by the mean electrostatic potential, HSE06's valence-band top lies 0.50 eV below r²SCAN's, and its conduction-band bottom 0.26 eV above r²SCAN's, whose gap is 2.01 eV with the supercell's settings. Unless it is said below, a deep level stays put while those edges move, so its depth changes by that edge's shift.", "The defect is neutral at every Fermi level, with no level in the gap.", "At a charge of 0, it has 4 S at 2.45 Å, where Ag had 4 S at 2.53 Å.", "These energies put the crystal 22 meV per atom above its competing phases of other formulas, which is within the functional's error, so it is taken as level with them, which narrows the chemical potentials' range or fixes them."], "on_the_method": {"known_error": "This sort of defect wasn't checked systematically, but donors' levels deeper than 0.1 eV were 0.4 eV from measured ones on average, and anion vacancies' 0.6 eV; formation energies were 0.5 eV off for Schottky and Frenkel pairs, nearly all in halides, and a like calculation of neutral oxygen vacancies was 0.8 eV off."}}, "run_times": {"this_property": ["Our DFT code, r²SCAN single point (8 atoms, 75 k-points): 4 s on 4 vCPUs (AMD EPYC).", "Our DFT code, HSE06 single point with band energies (8 atoms, 75 k-points, bands at 3 k-points): 31 s on 16 vCPUs (AMD EPYC).", "Our DFT code, r²SCAN single point with band energies (8 atoms, 5×5×5 k-mesh, bands at 4 k-points): 5 s on 4 vCPUs (AMD EPYC).", "Our DFT code, r²SCAN DFPT Γ-point phonons, permittivity and Born charges with their ground state (8 atoms, 5×5×5 k-mesh, further k-points of its own for the field's response): 17 s on 16 vCPUs (AMD EPYC).", "pydefect, finite-size charge corrections, 12 runs: 2 to 3 s each on 4 vCPUs (AMD EPYC), summing to 30 s.", "Its runs, timed or not, include those on the perfect crystal, and any on an element, but not those behind its hull of competing phases."]}}